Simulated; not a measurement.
{"formula": "V4O3F9", "space_group": "P1", "property": "orbital make-up of the electronic states", "method": {"name": "r²SCAN+U (U = 1 eV on V), with Löwdin's projections of the states", "program": "our DFT code", "known_error": "In our tests on eleven compounds of Cr to Ni, VASP's U, which acts on other orbitals than our DFT code's, gave the d states 1 to 9 points more of the valence edge, in one made the lowest empty state another band's, and moved the d states' centre up by up to 0.4 eV and the anion's p down by up to 0.6 in the five where those were compared, while another choice of orbitals often changes a share by 10 to 60% of itself."}, "notes": ["Our DFT code projects the states on free atoms' orbitals, made orthogonal by Löwdin's method, and our own script averages over energy, so counts and shares are approximate.", "A shell's centre is the mean energy of the middle 80% of its filled states, over all its element's atoms, and its marks are the means around their 10% and 90% points. Its count includes its share of the bonds, so a formally empty shell has one too.", "What a shell has below the lowest energy that is counted, as in the 2s bands of N, O and F, is left out, so its count can be short.", "Energies are from the valence-band top, and states are counted down to −12 eV. A shell may have gaps between its marks, so its centre is a mean and needn't be a level. Weight in a distant band can pull a mark far out, and the centre too.", "The U lowers the filled states of the shell that it acts on and raises the empty ones, so these figures depend on its size.", "The shares of the highest filled and the lowest empty state are means over any states that are degenerate with them. Those within 0.3 eV can differ, since a flatter band nearby can outweigh that state.", "The rest of the states lies in shells that aren't named, such as most elements' outer s, or in no orbital, as between the atoms. Most metals' empty p shells aren't projected on, so their neighbours' counts and shares take in part of that weight.", "The remaining notes are on the crystal's structure and ground state.", "In our tests on five chlorides and bromides, the gap in r²SCAN with a U was up to 1.5 eV too narrow. We have tested no fluoride, whose gap may be several eV too narrow.", "r²SCAN+U can choose the wrong magnetic order, or give one to a crystal that really has none."], "caution": "The crystal's structure or ground state is in some doubt; see the notes after the results.", "structure": {"cell": {"a": 5.102, "b": 5.323, "c": 7.399, "alpha": 92.54, "beta": 90.24, "gamma": 90.41}, "sites": [["V", "1a", 0, 0, 0], ["V", "1a", 0.0041, 0.0253, 0.5094], ["V", "1a", 0.4733, 0.4812, 0.0022], ["V", "1a", 0.5137, 0.5166, 0.4974], ["O", "1a", 0.1862, 0.2718, 0.5431], ["O", "1a", 0.251, 0.1877, 0.9661], ["O", "1a", 0.758, 0.7006, 0.4629], ["F", "1a", 0.0771, 0.9611, 0.2556], ["F", "1a", 0.1745, 0.6834, 0.9466], ["F", "1a", 0.2613, 0.7737, 0.5663], ["F", "1a", 0.3735, 0.4964, 0.2537], ["F", "1a", 0.5776, 0.4737, 0.7531], ["F", "1a", 0.6866, 0.7894, 0.0446], ["F", "1a", 0.6829, 0.196, 0.4457], ["F", "1a", 0.7679, 0.282, 0.0634], ["F", "1a", 0.8679, -0.0032, 0.7523]], "relaxed_in": "r²SCAN+U (U = 1 eV on V)", "starting_structure": "a calculated one from the Alexandria database"}, "values": {"filled_shells": {"V 3d": {"electrons_per_atom": 2.9, "centre_eV": -3.37, "lower_mark_eV": -6.5, "upper_mark_eV": -0.2}, "O 2p": {"electrons_per_atom": 4.6, "centre_eV": -3.64, "lower_mark_eV": -5.8, "upper_mark_eV": -2.7}, "F 2p": {"electrons_per_atom": 5.6, "centre_eV": -4.95, "lower_mark_eV": -6.6, "upper_mark_eV": -3.3}}, "shares_within_0.3_eV_of_the_valence_band_top_percent": {"V 3d": 81, "F 2p": 15, "O 2p": 3, "the rest": 1}, "shares_within_0.3_eV_of_the_conduction_band_bottom_percent": {"V 3d": 85, "F 2p": 10, "O 2p": 3, "the rest": 2}, "shares_of_the_highest_filled_state_percent": {"V 3d": 78, "F 2p": 17, "O 2p": 3, "the rest": 2}, "shares_of_the_lowest_empty_state_percent": {"V 3d": 85, "F 2p": 8, "O 2p": 5, "the rest": 1}, "other_spins_edge_below_the_valence_band_top_eV": 0.4, "other_spins_edge_above_the_conduction_band_bottom_eV": 0.43, "top_and_bottom_have_opposite_spins": false}, "ground_state": {"method": "r²SCAN+U", "program": "our DFT code", "energy_above_hull_meV_per_atom": 16, "magnetic_order": "ferrimagnetic"}, "notes_on_the_results": {"notes": ["The remaining notes are on the crystal's structure and ground state.", "Another structure of this formula, one from the Materials Project in space group P1 too but with its atoms arranged differently, lies 16 meV per atom below the crystal.", "The electrons with a U may settle in several states, and this is the lowest that a search found in this cell."]}, "run_times": {"this_property": ["Our DFT code, r²SCAN+U single point with density of states (16 atoms, 100 k-points, 968-point k-mesh for the density of states, spin-polarised): 4.7 min on 16 vCPUs (Intel Xeon)."]}}